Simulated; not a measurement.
{"formula": "YbMnO3", "space_group": "P6_3cm", "property": "refractive index and optical absorption", "method": {"name": "r²SCAN+U by independent particles, moved to HSE06's gap, without excitons, local fields, phonons or spin–orbit coupling", "program": "dft", "known_error": "We have no test on compounds of ytterbium, and in our tests on 54 other crystals with direct gaps over 1.2 eV, it missed the refractive index measured below the gap by 3% on average."}, "notes": ["Spin–orbit coupling, which is left out, splits a partly filled f shell, and may change the gap and this spectrum markedly.", "The onsets share the error of HSE06's gap. In our tests on 44 magnetic insulators of 3d metals, HSE06 missed the measured gap, mostly an edge of absorption, by 0.7 eV on average, and was usually too wide.", "Coordinates of k are in the reciprocal axes of the conventional cell.", "The remaining notes are on the crystal's structure and ground state.", "r²SCAN binds trivalent Yb too weakly, by about 0.6 eV for each Yb atom beyond its usual error, and divalent YbCl₂ by 0.4, in our tests against measurement. It also puts Yb's filled 4f levels too high, which narrows the gap of a compound of divalent Yb or closes it.", "Beside the open 4f shell of trivalent Ce, Eu or Yb, the gap in r²SCAN+U usually opens at the 4f levels, and was 4 to 8 times too narrow in our tests on five oxides.", "With spin–orbit coupling a gap in r²SCAN+U is usually too narrow, so it needn't be nearer the real one than the gap without.", "r²SCAN+U can choose the wrong magnetic order, or give one to a crystal that really has none."], "caution": "Some of these results are doubtful; see the notes after them.", "values": {"refractive_index_at_long_wavelengths": 2.11, "electronic_permittivity": 4.45, "refractive_index_at_589_nm": 2.21, "refractive_index_at_589_nm_by_polarisation": {"across c": 2.18, "along c": 2.27}, "birefringence_at_long_wavelengths": 0.105, "birefringence_at_589_nm": 0.094, "abbe_number": null, "onset_of_direct_absorption_at_1_per_μm_eV": 2.65, "onset_above_band_gap_eV": 0.04, "onset_of_direct_absorption_at_10_per_μm_eV": 3.17, "direct_absorption_at_589_nm_per_μm": 0, "efficiency_of_an_ideal_solar_cell_0.5_μm_thick_by_direct_absorption_percent": 9.5}, "structure": {"cell": {"a": 6.062, "c": 11.353}, "sites": [["Yb", "2a", 0, 0, 0], ["Yb", "4b", "1/3", "2/3", 0.0423], ["Mn", "6c", 0.3336, 0, 0.2744], ["O", "2a", 0, 0, 0.2989], ["O", "4b", "1/3", "2/3", 0.2543], ["O", "6c", 0.3066, 0, 0.1097], ["O", "6c", 0.3596, 0, 0.439]], "relaxed_in": "r²SCAN+U (U = 1.7 eV on Mn)", "starting_structure": "a measured one from the Crystallography Open Database"}, "ground_state": {"method": "r²SCAN+U", "program": "dft", "energy_above_hull_meV_per_atom": 0, "magnetic_order": "ferrimagnetic", "kind_of_order_is_decided_in_this_method": false}, "notes_on_the_results": {"notes": ["The shift to HSE06's gap, of 1.77 eV, is probably set by d or f levels. It would then be false for the other transitions, and this spectrum far from the real one.", "Every transition is moved up by 1.77 eV, which makes the least direct gap 2.61 eV, as in HSE06. That is also its band gap.", "The transition across r²SCAN+U's least direct gap, at a point near k = (0.02, 0.02, 0.2), is forbidden or nearly so: its Kane energy 2|p|²/m is under 0.01 eV. No transition at that point up to 3.0 eV higher has a mean Kane energy of 1 eV.", "The polarisations' onsets lie close together: their spread, from where one reaches 1 per μm to where all do, is 0.06 eV.", "Up to 10 eV, the mean ε₂, smoothed by 0.1 eV, has peaks of 2.4 at 4.8 eV, 3.6 at 7.5 eV and 4.0 at 8.3 eV.", "The mean index rises by 0.1264 from 656 to 486 nm, for an Abbe number of 9.6, which doesn't count, since the crystal absorbs at or near those wavelengths.", "Sunlight (AM1.5G) offers 4.9 mA/cm² above the band gap of 2.61 eV, of which a film 500 nm thick on a mirror, with no reflection at its front, absorbs 4.5. With only the radiative loss of a perfect absorber with that gap, a film's efficiency would be 9.5%. That is as uncertain as the absorption near the edge.", "The shift exceeds the gap that it corrects, so the strength of the absorption near the edge is uncertain. Where that absorption is strong, the index is uncertain too, even at long wavelengths. In a magnet one shift for all transitions is crude, and those within an ion's own shell, which colour many such crystals, are missing. r²SCAN+U misplaces the f levels of Yb, so the transitions from or to them are unreliable.", "The order of its spins splits polarisations that the given structure makes alike, so the spread of the onsets is unsure, and the birefringence may owe something to that order.", "The remaining notes are on the crystal's structure and ground state.", "The magnetic order is undecided, since the lowest states are too close to rank with confidence.", "The ground state's band edges weren't searched for again with spin–orbit coupling, so its gap with that may be too wide."]}, "run_times": {"this_property": ["HSE06 single point with band energies (30 atoms, 24 k-points, bands at 3 k-points, spin-polarised): 21 min on 16 vCPUs (Intel Xeon).", "r²SCAN+U single point with independent-particle optics, 2 runs (30 atoms, 108 k-points, spin-polarised): 8.6 min (1 k-point for the optics, 98 empty bands) and 28 min (142 empty bands, k·p interpolation between the k-points) on 16 vCPUs.", "Together these used 15 vCPU-hours."]}}